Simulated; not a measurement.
{"formula": "FeSn3Se", "space_group": "Pm-3m", "property": "effective masses", "method": {"name": "r²SCAN without spin–orbit coupling or phonons, as the bare bands' conductivity masses, averaged over each edge's carriers at 300 K", "program": "The DFT code and BoltzTraP2 26.3.1", "known_error": "We have no test on the edges of a gap that may lie between d levels, whose masses depend strongly on the functional."}, "notes": ["The distance to the next band is the least at one k-point, among the states within 0.1 eV of the edge.", "Spin–orbit coupling on its heavy atoms can change the masses markedly.", "Spin–orbit coupling splits a degenerate valence top, and in our tests on nine cubic crystals made the holes' density-of-states mass 1.8 times lighter.", "The remaining notes are on the crystal's structure and ground state.", "r²SCAN puts the magnetic metals Cr, Fe and Co too low in energy beside many of their compounds, so this crystal's energy above the hull may be too high."], "caution": "Some of these results are doubtful; see the notes after them.", "values": {"electron_mass_mₑ": 0.4, "electron_density_of_states_mass_mₑ": 0.92, "effective_density_of_conduction_states_at_300_K_per_cm3": 2.2e+19, "conduction_bottom_at": "X", "distance_to_the_next_conduction_band_eV": 0.42, "hole_mass_mₑ": 0.69, "hole_density_of_states_mass_mₑ": 1.4, "effective_density_of_valence_states_at_300_K_per_cm3": 4.1e+19, "valence_top_at": "Γ", "distance_to_the_next_valence_band_eV": 0.0}, "structure": {"cell": {"a": 4.885}, "sites": [["Fe", "1a", 0, 0, 0], ["Sn", "3d", 0.5, 0, 0], ["Se", "1b", 0.5, 0.5, 0.5]], "relaxed_in": "r²SCAN", "starting_structure": "a calculated one from the Alexandria database"}, "ground_state": {"method": "r²SCAN", "program": "dft", "energy_above_hull_meV_per_atom": 220, "magnetic_order": "none"}, "notes_on_the_results": {"notes": ["Three bands meet at the valence top, to within 5 meV.", "HSE06 puts the conduction bottom at M, so the electrons' masses may differ from these.", "The remaining notes are on the crystal's structure and ground state.", "At its size, the gap in r²SCAN is typically 20 to 40% too narrow, by our tests, and can be under half the real one."]}, "run_times": {"this_property": ["r²SCAN single point with band energies, 6 runs (5 atoms, 256 k-points): from 7 s (bands at 28 k-points) to 20 s (bands at 320 k-points) on 4 vCPUs (Intel Xeon), summing to 93 s.", "BoltzTraP2, band interpolation and Boltzmann transport (5 atoms, 5 bands, 370 irreducible k-points): 13 s on 4 vCPUs (AMD EPYC).", "Together these used 7.1 vCPU-minutes."]}}